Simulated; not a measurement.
{"formula": "Co2Ge3O8", "space_group": "C2/m", "property": "band gap", "method": {"name": "HSE06, without phonons or spin–orbit coupling", "program": "dft", "known_error": "In our tests on 44 magnetic insulators of 3d metals, HSE06 missed the measured gap, mostly an edge of absorption, by 0.7 eV on average, and was usually too wide."}, "notes": ["Whether the gap is direct is judged in the zone of the magnetic cell, which is twice as large as the crystal's primitive cell and folds its bands.", "Excitations within a partly filled d shell can absorb light far below this gap.", "The remaining notes are on the crystal's structure and ground state.", "r²SCAN+U can choose the wrong magnetic order, or give one to a crystal that really has none."], "values": {"band_gap_eV": 3.74, "gap_type": "indirect, but nearly direct", "least_direct_gap_eV": 3.76, "sizes_of_the_largest_moments_within_atomic_spheres_μB": {"Co": 2.57}}, "structure": {"cell": {"a": 9.839, "b": 5.733, "c": 4.904, "beta": 100.6}, "sites": [["Co", "4i", 0.2931, 0, 0.9173], ["Ge", "2a", 0, 0, 0], ["Ge", "4h", 0, 0.2581, 0.5], ["O", "4i", 0.0988, 0, 0.363], ["O", "4i", 0.396, 0, 0.6067], ["O", "8j", 0.1131, 0.2248, 0.8618]], "relaxed_in": "r²SCAN+U (U = 2.3 eV on Co)", "starting_structure": "a calculated one from the Alexandria database"}, "ground_state": {"method": "r²SCAN+U", "program": "dft", "energy_above_hull_meV_per_atom": 44, "band_gap_eV": 2.8, "magnetic_order": "antiferromagnetic"}, "run_times": {"this_property": ["HSE06 single point with band energies (26 atoms, 30 k-points, bands at 7 k-points, spin-polarised): 69 s on 16 vCPUs (AMD EPYC)."]}}